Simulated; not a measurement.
{"formula": "RaSrSe2", "space_group": "R-3m", "property": "relaxed structure and formation energy", "method": {"name": "r²SCAN+rVV10", "program": "dft", "known_error": "On compounds with a large volume per atom in our tests, it missed measured formation enthalpies by 0.06 eV per atom and volumes by 1.7% on average."}, "notes": ["A learned potential took the relaxation's first steps, and DFT finished it. No distortion of lower symmetry was looked for, except any that an order of spins or orbitals brings, so the crystal may be unstable against one.", "The values with spin–orbit coupling rest on a further run, with no atom moved. All the others leave it out.", "The hull is built from a list of measured and predicted phases of these elements, in the same method. Most of those were relaxed by a learned potential and then loosely by DFT, which in a few left the potential's cell as it was.", "The formation energy is relative to bcc Ra, fcc Sr (ferromagnetic in r²SCAN+rVV10, unlike the real metal; the moments lower that metal by about 8 meV per Sr atom) and trigonal Se.", "Our list of phases has no other structure of this formula, so none was compared.", "Nearly all the compounds of Ra from which the hull is built are copies of like elements' compounds, so a missing competing phase is likelier than usual.", "Radium has no stable isotope, so this crystal is radioactive.", "The gap in r²SCAN+rVV10 is typically 20 to 30% too narrow, by our tests.", "With spin–orbit coupling a gap in r²SCAN+rVV10 is usually too narrow, so it needn't be nearer the real one than the gap without."], "values": {"formation_energy_eV_per_atom": -2.296, "energy_above_hull_meV_per_atom": 23, "cohesive_energy_eV_per_atom": 4.55, "band_gap_eV": 2.46, "gap_is_direct": false, "least_direct_gap_eV": 2.78, "density_g_per_cm3": 5.64, "volume_Å3_per_atom": 34.71, "magnetic_order": "none", "formation_energy_with_spin_orbit_eV_per_atom": -2.296, "band_gap_with_spin_orbit_eV": 2.33, "least_direct_gap_with_spin_orbit_eV": 2.62, "dimensions_of_bonding": 3, "is_polar": false, "nearest_neighbours_Å": {"Sr–Se": 3.17, "Ra–Se": 3.36}, "neighbours": {"Ra": "6 Se at 3.36 Å [RaSe₆ octahedron, angles 87 to 93°]", "Sr": "6 Se at 3.17 Å [SrSe₆ octahedron]", "Se": "3 Sr at 3.17 Å and 3 Ra at 3.36 Å"}, "lowest_mixture_of_other_formulas": [{"formula": "RaSe", "space_group": "Fm-3m", "share_of_atoms": 0.5, "formation_energy_eV_per_atom": -2.251, "structure_is_by_analogy": true}, {"formula": "SrSe", "space_group": "Fm-3m", "share_of_atoms": 0.5, "formation_energy_eV_per_atom": -2.388, "structure_is_from": "the Materials Project"}], "energy_above_that_mixture_meV_per_atom": 23}, "structure": {"cell": {"a": 4.602, "c": 22.709}, "sites": [["Ra", "3a", 0, 0, 0], ["Sr", "3b", 0, 0, 0.5], ["Se", "6c", 0, 0, 0.243]], "relaxed_in": "r²SCAN+rVV10", "before_relaxation": {"source": "a guess, made by putting other elements into another crystal's structure, with its cell estimated from like compounds, by learned potentials and a fit to DFT's volumes", "space_group": "R-3m", "cell": {"a": 4.622, "c": 22.656}, "sites": [["Ra", "3a", 0, 0, 0], ["Sr", "3b", 0, 0, 0.5], ["Se", "6c", 0, 0, 0.241]]}}, "notes_on_the_results": {"notes": ["Through its 6 Se, Ra shares edges with 6 Ra and 6 Sr, and corners with 6 Sr. Through its 6 Se, Sr shares edges with 6 Ra and 6 Sr, and corners with 6 Ra.", "The relaxed crystal is itself among the listed phases, one built by analogy with a form of BaSrSe₂.", "No moments survive from a start with parallel spins.", "The band gap is indirect, from Γ to the zone-boundary point k = (0, 0.5, 1). The least direct gap lies at the zone-boundary point k = (0, 0.5, 1). Here k is in the reciprocal axes of the conventional cell."]}, "run_times": {"relaxation_and_ground_state": ["The learned potential PET-MAD, first guess at the structure, which DFT may not use (4 atoms): 13 s on 4 vCPUs (AMD EPYC).", "r²SCAN+rVV10 single point, 3 runs (4 atoms): from 12 s (49 k-points) to 27 s (64 k-points, spin-polarised) on 4 vCPUs (Intel Xeon), summing to 58 s.", "r²SCAN+rVV10 relaxation (4 atoms, 64 k-points, 6 steps): 55 s on 4 vCPUs (Intel Xeon).", "r²SCAN+rVV10 single point with band energies, 2 runs (4 atoms, 64 k-points): 13 s (bands at 9 k-points) and 19 s (bands at 48 k-points) on 4 vCPUs (Intel Xeon).", "r²SCAN+rVV10+SOC single point with band energies (4 atoms, 49 k-points, bands at 9 k-points): 36 s on 4 vCPUs (Intel Xeon).", "r²SCAN+rVV10+SOC single point with band energies (4 atoms, 49 k-points, with a search for the band edges over many further k-points): 40 s on 16 vCPUs (Intel Xeon).", "Together these used 24 vCPU-minutes."]}}